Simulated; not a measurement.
{"formula": "Sr2Pt2Sn", "space_group": "Immm", "property": "band gap", "method": {"name": "HSE06, without phonons or spin–orbit coupling", "program": "dft", "known_error": "In our tests HSE06 closed several narrow gaps, of up to 0.3 eV, and an optical one of 0.75 eV. A zero can also be false where the real crystal has a lower symmetry."}, "values": {"band_gap_eV": 0.0, "band_gap_with_spin_orbit_eV": null}, "structure": {"cell": {"a": 4.517, "b": 5.854, "c": 9.493}, "sites": [["Sr", "4i", 0, 0, 0.3005], ["Pt", "4g", 0, 0.2667, 0], ["Sn", "2b", 0, 0.5, 0.5]], "relaxed_in": "r²SCAN", "starting_structure": "a calculated one from the Alexandria database"}, "ground_state": {"method": "r²SCAN", "program": "dft", "energy_above_hull_meV_per_atom": 31, "band_gap_eV": 0.0, "band_gap_with_spin_orbit_eV": 0.0, "magnetic_order": "none"}, "notes_on_the_results": {"notes": ["HSE06 with spin–orbit coupling wasn't run, since so plain a metal would have no gap with it either.", "The remaining notes are on the crystal's structure and ground state.", "The crystal lies 31 meV per atom above another structure of this formula, one from OQMD in space group C2/c."]}, "run_times": {"this_property": ["HSE06 single point with band energies (5 atoms, 135 k-points, bands at 9 k-points): 16 s on 16 vCPUs (AMD EPYC)."]}}